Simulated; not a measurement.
{"formula": "Sc2Fe5C4", "space_group": "Fmmm", "property": "magnetic ordering temperature, exchange couplings and magnons", "method": {"name": "r²SCAN linear response, with a classical Monte Carlo", "program": "The DFT code and UppASD 6.0.2"}, "notes": ["The spins are turned slightly, with all the electrons free to relax, and the energy is mapped on E = −Σ J e·e over pairs of unit vectors, so a positive J favours parallel spins.", "The Curie–Weiss temperature is much rougher than an ordering temperature, and can have the wrong sign where couplings compete.", "A coupling's neighbours are the number of such pairs that an atom of its first site has, on average.", "An element's sites are numbered as they come in the structure.", "The remaining notes are on the crystal's structure and ground state.", "r²SCAN puts the magnetic metals Cr, Fe and Co too low in energy beside many of their compounds, so one that has been made can seem unstable, most of all where that element is among its competing phases.", "r²SCAN can give a metal moments that are too large, or that the real one lacks, and can choose the wrong order."], "caution": "Some of these results are doubtful; see the notes after them.", "structure": {"cell": {"a": 4.783, "b": 9.418, "c": 9.988}, "sites": [["Sc", "8i", 0, 0, 0.3456], ["Fe", "4a", 0, 0, 0], ["Fe", "8e", 0.25, 0.25, 0], ["Fe", "8f", 0.25, 0.25, 0.25], ["C", "16m", 0, 0.1492, 0.1391]], "relaxed_in": "r²SCAN", "starting_structure": "a calculated one from the Open Quantum Materials Database"}, "values": {"curie_temperature_K": 306, "mean_field_temperature_K": 577, "curie_weiss_temperature_K": 281, "model_keeps_the_order": true, "magnon_bandwidth_meV": 392, "mean_spins_with_what_they_induce_μB": {"Fe1": 1.29, "Fe2": 1.75, "Fe3": 0.51}, "chief_couplings": [{"pair": "Fe2–Fe2", "distance_Å": 2.39, "neighbours": 2, "spins": "parallel", "J_meV": 52.4}, {"pair": "Fe3–Fe3", "distance_Å": 2.39, "neighbours": 2, "spins": "parallel", "J_meV": -15.5}, {"pair": "Fe2–Fe3", "distance_Å": 2.5, "neighbours": 2, "spins": "opposed", "J_meV": -12.2}, {"pair": "Fe2–Fe3", "distance_Å": 3.46, "neighbours": 4, "spins": "opposed", "J_meV": -10.2}, {"pair": "Fe1–Fe2", "distance_Å": 2.64, "neighbours": 4, "spins": "parallel", "J_meV": 26.2}, {"pair": "Fe1–Fe3", "distance_Å": 3.63, "neighbours": 8, "spins": "opposed", "J_meV": -5.8}, {"pair": "Fe1–Fe1", "distance_Å": 5.28, "neighbours": 4, "spins": "parallel", "J_meV": -7.7}]}, "ground_state": {"method": "r²SCAN", "program": "dft", "energy_above_hull_meV_per_atom": 192, "magnetic_order": "ferrimagnetic", "kind_of_order_is_decided_in_this_method": false}, "notes_on_the_results": {"notes": ["In this calculation it is a metal. The moment on Sc (0.26 μB) counts as induced, and not as a spin. Induced moments are by Hirshfeld's partitioning.", "All of one atom's couplings add up to: Fe1 +103, Fe2 +206, Fe3 +52.3 meV. In such a sum each counts as positive where it favours this order. The model fades them out between 12 and 24 Å, and each sum is of the faded ones, though the chief couplings are given whole. In the model, parallel spins lie 71 meV per spin above this order, with the structure held.", "In the model this order is stable against every small turn, so no spiral, canting or other order lies lower.", "Pairs with the small moments of Fe3 carry 44% of the couplings. Such moments change their size as they turn, which the model leaves out, so the temperatures are rough. Couplings that oppose this order cancel 37% of those that favour it. The Monte Carlo's figure is sensitive to errors in that share. In a ferrimagnet the Curie–Weiss temperature describes only the susceptibility far above the transition, and says little about the transition itself.", "The magnons are from linear spin-wave theory without anisotropy, and the stiffness D of ħω = Dq² is 151 meV Å², the geometric mean of three principal values that run from 74 to 590. That is an exchange stiffness A of 2.0 pJ/m. But the long waves depend too much on distant couplings for that to be given as a value. The higher magnons would be broadened by the electrons' spin flips.", "The response is on a k-mesh of 1,215 points, with a smearing of 0.1 eV.", "A metal's distant couplings converge slowly. In our test on 142 metals of up to 16 atoms, by the force theorem, a k-mesh 1.5 times as fine, with the couplings faded out by 36 Å, changed the mean-field temperature by a median 1%. It changed those stiffnesses and magnon speeds that we would give as values by a median 3%, and one in ten by over 14%, and it reversed the order's stability against small turns in 9 of the metals.", "The remaining notes are on the crystal's structure and ground state.", "The magnetic order is undecided, since the lowest states are too close to rank with confidence."]}, "run_times": {"this_property": ["r²SCAN single point (11 atoms, 160 k-points, spin-polarised, light settings): 23 s on 4 vCPUs (Intel Xeon).", "r²SCAN single point with exchange couplings (11 atoms, 1,215 k-points, spin-polarised): 11 min on 16 vCPUs (Intel Xeon).", "UppASD, classical Heisenberg Monte Carlo temperature scan with the model's ground state and spin waves (5 spins and 6,375 couplings per cell, supercells of some thousands of spins): 7.4 min on 4 vCPUs (Intel Xeon).", "Together these used 3.6 vCPU-hours."]}}